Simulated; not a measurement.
{"formula": "Zn2Ga6Al", "space_group": "R3", "property": "electric field gradients and quadrupole couplings", "method": {"name": "r²SCAN", "program": "dft", "known_error": "In our tests on 74 crystals, 83 quadrupole couplings of various elements lay typically 10% from the measured ones, and within 25% four times in five, though small ones can be far off."}, "notes": ["The gradients are for atoms at rest. Vzz is the tensor's principal value of largest size. A coupling is the size of eQVzz/h, for the isotope's tabulated quadrupole moment Q (Stone, IAEA, INDC(NDS)-0833, 2021). A site's number counts its element's sites in the structure's order."], "caution": "The crystal's structure or ground state is in some doubt; see the notes after the results.", "structure": {"cell": {"a": 6.072, "c": 15.07}, "sites": [["Zn", "3a", 0, 0, 0], ["Zn", "3a", 0, 0, 0.1671], ["Ga", "9b", 0.064, 0.4225, 0.2396], ["Ga", "9b", 0.0852, 0.6771, 0.4254], ["Al", "3a", 0, 0, 0.3356]], "relaxed_in": "r²SCAN", "starting_structure": "a calculated one from the Alexandria database"}, "values": {"sites": {"Zn1": {"Vzz_1e21_V_per_m2": -2.31, "asymmetry": 0.0, "isotope": "67Zn", "quadrupole_coupling_size_MHz": 6.82, "highest_NQR_line_MHz": 2.05}, "Zn2": {"Vzz_1e21_V_per_m2": -3.08, "asymmetry": 0.0, "isotope": "67Zn", "quadrupole_coupling_size_MHz": 9.09, "highest_NQR_line_MHz": 2.73}, "Ga1": {"Vzz_1e21_V_per_m2": -3.36, "asymmetry": 0.73, "isotope": "69Ga", "quadrupole_coupling_size_MHz": 13.9, "highest_NQR_line_MHz": 7.52}, "Ga2": {"Vzz_1e21_V_per_m2": 3.65, "asymmetry": 0.55, "isotope": "69Ga", "quadrupole_coupling_size_MHz": 15.1, "highest_NQR_line_MHz": 7.91}, "Al": {"Vzz_1e21_V_per_m2": -1.24, "asymmetry": 0.0, "Vzz_axis": "along c (towards a neighbouring Zn)", "isotope": "27Al", "quadrupole_coupling_size_MHz": 4.38, "highest_NQR_line_MHz": 1.31}}}, "ground_state": {"method": "r²SCAN", "program": "dft", "energy_above_hull_meV_per_atom": 109, "magnetic_order": "none"}, "notes_on_the_results": {"notes": ["By Löwdin's projections, Al's p orbital along the axis of Vzz holds 0.76 electrons, and the two across it 0.66 each on average. These counts move charge from anions to cations, so they compare only between sites with like neighbours, and to about 0.03 electron. In our tests an imbalance of under 0.2 electron followed the gradient poorly.", "At Zn1, Zn2, Ga1 and Ga2, a coarser mesh of k-points may change the gradient by up to a quarter, or by 0.04 × 10²¹ V/m² where it is small.", "The remaining notes are on the crystal's structure and ground state.", "The crystal's relaxation moved far from the starting structure."]}, "run_times": {"this_property": ["r²SCAN single point with electric field gradients, 2 runs (9 atoms): 20 s (11×11×11 k-mesh) and 45 s (14×14×14 k-mesh) on 16 vCPUs (AMD EPYC).", "r²SCAN single point (9 atoms, 8×8×8 k-mesh): 51 s on 4 vCPUs (AMD EPYC).", "Together these used 21 vCPU-minutes."]}}